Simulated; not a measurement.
{"formula": "Sr2Pt4Ga3P", "space_group": "P-4m2", "property": "plasma frequency and Fermi velocity", "method": {"name": "r²SCAN", "program": "The DFT code and BoltzTraP2 26.3.1", "known_error": "In our tests on 28 metals, its plasma frequencies missed the measured ones by 13% in the median and were mostly too high, most of all in the magnets Fe and FeSn, at 1.7 and 2.6 times the measured."}, "notes": ["BoltzTraP2 interpolated the bands from 660 irreducible k-points. The sums over the Fermi surface are at 300 K, without spin–orbit coupling. The plasma frequency is Drude's, unscreened. All electrons are taken to have one mean free path λ, which isn't calculated. Correlations that make electrons heavier are left out."], "values": {"plasma_frequency_eV": 4.39, "rms_fermi_velocity_1e5_m_per_s": 5.97, "resistivity_times_mean_free_path_1e-16_ohm_m2": 16.5, "lowest_plasma_frequency_eV": 2.62, "highest_plasma_frequency_eV": 5.04, "resistivity_times_mean_free_path_along_best_axis_1e-16_ohm_m2": 12.7, "resistivity_times_mean_free_path_along_worst_axis_1e-16_ohm_m2": 40.9}, "structure": {"cell": {"a": 4.426, "c": 9.874}, "sites": [["Sr", "2g", 0, 0.5, 0.2542], ["Pt", "1a", 0, 0, 0], ["Pt", "1b", 0.5, 0.5, 0], ["Pt", "2g", 0, 0.5, 0.6141], ["Ga", "1c", 0.5, 0.5, 0.5], ["Ga", "2g", 0, 0.5, 0.8731], ["P", "1d", 0, 0, 0.5]], "relaxed_in": "r²SCAN", "starting_structure": "a calculated one from the Alexandria database"}, "ground_state": {"method": "r²SCAN", "program": "dft", "energy_above_hull_meV_per_atom": 64, "magnetic_order": "none"}, "notes_on_the_results": {"notes": ["The plasma frequency is 5.04 eV in the ab plane and 2.62 along c, with a root mean square of 4.39. On their own k-mesh, these sums have 0.40 states per eV and atom at the Fermi level.", "The resistivity times λ is 12.7 × 10⁻¹⁶ Ω m² in the ab plane and 40.9 along c, with a harmonic mean of 16.5."]}, "run_times": {"this_property": ["r²SCAN single point with band energies (10 atoms, 256 k-points, bands at 50 k-points): 35 s on 4 vCPUs (AMD EPYC).", "r²SCAN single point with band energies, 6 runs (10 atoms, 256 k-points): from 17 s (bands at 126 k-points) to 40 s (bands at 320 k-points) on 16 vCPUs (AMD EPYC), summing to 2.9 min.", "BoltzTraP2, band interpolation and Boltzmann transport, 4 runs (10 atoms, 8 bands): from 5 s (50 irreducible k-points) to 8 s (660 irreducible k-points) on 4 vCPUs (AMD EPYC), summing to 27 s.", "Together these used 50 vCPU-minutes."]}}